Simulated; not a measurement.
{"step": "CuCl* → Cu* + Cl*", "face": "Cu(111)", "about": "Part of a network of reactions for the thermal atomic layer deposition of Cu on itself. The slab was cut from the crystal at rev-vdW-DF2's lattice (a = 3.608 Å), and is 6.2 Å thick, with its lowest 50% of atoms held. In rev-vdW-DF2's tests of this slab with Cl, CO and an adatom, a finer k-mesh than the energies' moved an energy of adsorption by up to 0.02 eV (1.4%), a wider cell (where the site was the same) by 0.03 eV (2.2%), and more held layers by 0.04 eV (3.0%), where the percentages are of those energies' mean size.", "method": "Plane-wave PAW DFT in our DFT code. rev-vdW-DF2 made the structures and vibrations, from starts that learned potentials proposed, and r²SCAN+rVV10, optB88-vdW and RPBE are single points on those structures. optB88-vdW is close kin to rev-vdW-DF2, so their agreement shows little, and RPBE has no dispersion, so it binds large fragments too weakly. A star marks what is adsorbed. Each fragment is alone in its cell on a clean face, where a film that grows is crowded and rough. Energies are electronic, with no zero-point energy unless they say so. The slab is Cu64, with its lowest 32 atoms held, in a cell of 0.90 nm² by 22.5 Å, with a dipole correction. Its k-mesh is 2×2 shifted for structures and 4×4 shifted for energies, which are extrapolated from a Gaussian smearing of 0.2 eV. Each energy had a search for lower electronic states. rev-vdW-DF2's also tested for a magnet, and the other methods have spin only where it found one. Wavenumbers are with the slab held still, so by the reduced mass the stretch of a bond to one of its atoms is too low, by up to about half where that atom is much the lighter. Reactants and products are each at their lowest found, and apart, from runs that aren't among those timed here. For a metal complex that any cycle doses, a whole silane, H2, O2, O3 and N2O, that is only among the forms in which it lands from the gas. Free molecules and solids were relaxed in rev-vdW-DF2 too, in cells and meshes of their own, and each method has one cutoff for them and the slab. Atoms count as bonded within 1.22 times the sum of their covalent radii plus 0.1 Å, and hollows of different stacking aren't told apart.", "search": "The learned potential PET-MAD began 18 scans and 40 guesses with the bonds half made, and refined the lowest, which it also tried at 24 other places. Another learned potential climbed from 32 copies of the lowest tops. DFT tried 3 of the lowest paths, and a lower one may exist. Moves between sites and conformers are taken to be faster than the step. One calculator jumped between all these structures, which is the likely cause of any warning on its trajectory's energy.", "known_errors": ["Against 15 barriers of small molecules on Ru, Rh, Ir and NiAl, derived from measurements (three are those of functionals that match molecular beams, one of them RPBE), the mean absolute error was 0.41 eV (46% of the mean size) in rev-vdW-DF2, 0.50 (55%) in r²SCAN+rVV10, 0.35 (39%) in optB88-vdW and 0.16 (18%) in RPBE. On average rev-vdW-DF2 put the 7 from the gas 0.56 eV (77%) too low, the 5 splittings on the surface 0.29 eV (31%) too low and the 3 recombinations 0.28 eV (22%) too high. In rev-vdW-DF2, 29 differences between them of over 0.2 eV (0.87 on average) were 58% off, and 86% had the right sign. So rev-vdW-DF2 missed our pass mark (0.2 eV and 25%, with differences under 50% off and 85% right in sign). RPBE met it. Trends between faces are barely tested. No measured case had a halogen, a precursor or a large ligand, or was on Mo or a silicide.", "In all 26 whole reactions that were checked against tabulated enthalpies (of metal halides, carbonyls and RuO₄), all four methods put the way from the gaseous precursor to the film too far uphill, by a mean 1.6 to 1.9 eV a molecule (47% to 57% of the mean size). Their spread doesn't show this error, and how it's shared among the steps is unknown.", "A random 162 steps were searched again on PET-MAD alone, about three times as hard and from another seed. In rev-vdW-DF2 its top was over 0.1 eV lower (about 14% of a typical barrier) in 24, and that much higher in 11. Only 10 of the lower ones were converged saddles that lead to the products, and those were at most 0.5 eV lower.", "As a test of the program alone, VASP made r²SCAN+rVV10 single points on the same structures for 1099 steps of smaller fragments without spin. Its barriers differed from our DFT code's by a mean 0.004 eV (0.6% of their mean size), and by at most 0.03."], "outcome": "The top is a saddle that was converged on DFT's forces, with a negative curvature along its mode. DFT relaxations from its two sides gave the structures before and after it. Those could stop at 0.05 eV/Å, so either may be a shelf and no true minimum.", "top_above_the_reactants_eV": {"rev-vdW-DF2": 0.18, "r²SCAN+rVV10": 0.18, "optB88-vdW": 0.19, "RPBE": 0.25, "range": "0.07 eV, 35% of their mean size (0.01 eV without RPBE)"}, "top_above_the_free_molecule_eV": {"rev-vdW-DF2": -2.26, "r²SCAN+rVV10": -2.75, "optB88-vdW": -2.28, "RPBE": -1.44, "range": "1.31 eV, 60% of their mean size (0.49 eV without RPBE)", "signs": "agree"}, "reaction_energy_eV": {"rev-vdW-DF2": 0.05, "r²SCAN+rVV10": 0.04, "optB88-vdW": 0.07, "RPBE": 0.14, "range": "0.10 eV, of values near zero (0.03 eV without RPBE)", "signs": "agree"}, "rates": {"about": "By transition-state theory, at kT/h over the highest in free energy of the top and the two sides, with no tunnelling, diffusion or count of equivalent paths. Where two fragments meet, a constant is per site, and is to be multiplied by both coverages. The adsorbate's atoms vibrate harmonically on a rigid slab, with imaginary modes and those under 50 cm⁻¹ raised to that, which understates the entropy of what is loosely bound.", "°C": [200, 300, 400], "forward": {"rev-vdW-DF2_zero_point_change_to_the_top_eV": -0.01, "rev-vdW-DF2_prefactor_over_the_top_at_300_°C_per_s": "2.1e+12", "log10_rate_constant_per_s": {"rev-vdW-DF2": [10.5, 10.8, 11.1], "r²SCAN+rVV10": [10.4, 10.8, 11.0], "optB88-vdW": [10.4, 10.8, 11.0], "RPBE": [9.7, 10.2, 10.5], "range": [0.8, 0.6, 0.6], "range_without_RPBE": [0.1, 0.0, 0.1]}}, "backward": {"rev-vdW-DF2_zero_point_change_to_the_top_eV": -0.01, "rev-vdW-DF2_prefactor_over_the_top_at_300_°C_per_s": "2.9e+12", "log10_rate_constant_per_s": {"rev-vdW-DF2": [11.2, 11.4, 11.6], "r²SCAN+rVV10": [11.0, 11.2, 11.4], "optB88-vdW": [11.3, 11.5, 11.7], "RPBE": [11.3, 11.5, 11.7], "range": [0.3, 0.3, 0.3], "range_without_RPBE": [0.3, 0.3, 0.3]}}, "from_the_gas": {"about": "Of an ideal gas that is trapped at every collision, and then either leaves or takes this step, on 15 sites a nm².", "collisions_per_site_and_s_at_10_Pa": [8100.0, 7400.0, 6800.0], "log10_chance_per_collision": {"rev-vdW-DF2": [0.0, 0.0, 0.0], "r²SCAN+rVV10": [0.0, 0.0, 0.0], "optB88-vdW": [0.0, 0.0, 0.0], "RPBE": [0.0, 0.0, 0.0], "range": [0.0, 0.0, 0.0], "range_without_RPBE": [0.0, 0.0, 0.0]}}}, "in_rev-vdW-DF2": {"apart": {"CuCl*": "Cu to 3 Cu; Cl to 1 Cu", "Cu*": "Cu to 3 Cu", "Cl*": "Cl to 3 Cu"}, "along_the_path": {"before": {"eV_against_the_top_on_the_structures_mesh": -0.19, "parting_Cu1–Cl2_Å": 2.21, "bonded": "Cu to 3 Cu; Cl to 1 Cu"}, "top": {"eV_against_the_top_on_the_structures_mesh": 0.0, "parting_Cu1–Cl2_Å": 3.08, "bonded": "Cu to 3 Cu; Cl to 2 Cu"}, "after": {"eV_against_the_top_on_the_structures_mesh": -0.1, "parting_Cu1–Cl2_Å": 3.98, "bonded": "Cu to 3 Cu; Cl to 3 Cu"}}, "at_the_top": {"bonds_to_the_slab_Å": {"Cu1–Cu(s)": [2.37, 2.39, 2.4], "Cl2–Cu(s)": [2.36, 2.36]}, "bader_charge_e": -0.44, "bader_charges_e": {"Cu1": 0.09, "Cl2": -0.53}, "work_function_eV": {"clean": 5.02, "with_it": 4.91}, "d_band_centre_of_the_bonded_atoms_when_clean_eV": -2.44, "largest_move_of_a_slab_atom_Å": 0.08, "wavenumbers_cm-1": "47i 78 84 103 178 202", "structure_Å": "Cu1 0.00 0.00 1.84; Cl2 -1.84 -2.46 2.02; Cu(s) 1.30 0.83 0.01; Cu(s) 0.05 -1.42 -0.06; Cu(s) -1.28 0.84 -0.01; Cu(s) -2.57 -1.37 0.06; Cu(s) -1.26 -3.65 0.06"}}, "doubts": ["Some of these results are doubtful; see the notes after them."], "notes_on_the_results": {"doubts": ["On PET-MAD the molecule broke as it landed in 5 of 40 tries, so it probably also has a faster way to split than this one."]}, "run_times": ["a search for a fragment's poses with the learned potential PET-MAD (66 atoms): 199 s on 16 vCPUs (AMD EPYC).", "a search for a step's saddles with the learned potential PET-MAD (66 atoms): 280 s on 16 vCPUs (AMD EPYC).", "rev-vdW-DF2 search for a saddle and its ends in our DFT code, with the learned potential PET-MAD choosing the steps (66 atoms): 697 s on 16 vCPUs (AMD EPYC).", "rev-vdW-DF2 relaxation of a slab in our DFT code (64 atoms): 33 s on 16 vCPUs (AMD EPYC).", "rev-vdW-DF2 single point on a slab in our DFT code, with a search for lower electronic states, 3 runs (64 to 66 atoms): 61 to 512 s each on 16 vCPUs (AMD EPYC, Intel Xeon).", "r²SCAN+rVV10 single point on a slab in our DFT code, with a search for lower electronic states, 2 runs (64 to 66 atoms): 156 to 451 s each on 16 vCPUs (AMD EPYC, Intel Xeon).", "optB88-vdW single point on a slab in our DFT code, with a search for lower electronic states, 2 runs (64 to 66 atoms): 46 to 51 s each on 16 vCPUs (AMD EPYC).", "RPBE single point on a slab in our DFT code, with a search for lower electronic states, 2 runs (64 to 66 atoms): 42 to 44 s each on 16 vCPUs (AMD EPYC).", "searches for saddles and their ends with a learned potential, and not DFT (66 atoms): 12 s on one shared H100.", "rev-vdW-DF2 force constants of an adsorbate by finite differences in our DFT code (66 atoms): 141 s on 16 vCPUs (AMD EPYC)."]}